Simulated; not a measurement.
{"formula": "C14H10N2Se", "space_group": "C2/c", "property": "band gap", "method": {"name": "HSE06, without phonons or spin–orbit coupling, but for the values that name the coupling", "program": "dft", "known_error": ""}, "notes": ["HSE06's band edges were sought on its k-mesh, at points where the ground state's bands lie at or near their edges, and where its own levels pointed to a narrower gap. So a place that symmetry doesn't fix is usually taken from those bands, and is only rough.", "Coordinates of k are in the reciprocal axes of the conventional cell."], "values": {"band_gap_eV": 3.56, "gap_type": "indirect", "valence_top_at": "zone-boundary point k = (1, 0, 0)", "conduction_bottom_at": "near k = (0, 0.33, 0)", "least_direct_gap_eV": 3.62, "least_direct_gap_at": "near k = (1, 0.2, 0)", "band_gap_with_spin_orbit_eV": 3.57}, "structure": {"cell": {"a": 26.916, "b": 5.715, "c": 7.145, "beta": 102.81}, "sites": [["C", "8f", 0.0449, 0.1605, 0.3378], ["C", "8f", 0.0978, 0.1998, 0.4359], ["C", "8f", 0.1129, 0.4111, 0.5308], ["C", "8f", 0.1343, 0.0264, 0.4329], ["C", "8f", 0.1633, 0.447, 0.6236], ["C", "8f", 0.1848, 0.0652, 0.5229], ["C", "8f", 0.1995, 0.2744, 0.6193], ["H", "8f", 0.0849, 0.4525, 0.0327], ["H", "8f", 0.1229, 0.1352, 0.8564], ["H", "8f", 0.1741, 0.39, 0.1993], ["H", "8f", 0.213, 0.0683, 0.0157], ["H", "8f", 0.2391, 0.3033, 0.6889], ["N", "8f", 0.0246, 0.0464, 0.7973], ["Se", "4e", 0, 0.408, 0.25]], "relaxed_in": "r²SCAN+rVV10", "starting_structure": "a measured one from the Crystallography Open Database"}, "ground_state": {"method": "r²SCAN+rVV10", "program": "dft", "energy_above_hull_meV_per_atom": 239, "band_gap_eV": 2.9, "magnetic_order": "none"}, "notes_on_the_results": {"notes": ["The gap with spin–orbit coupling is HSE06's, plus the 0.01 eV that the coupling adds to the gap in r²SCAN on this structure."]}, "run_times": {"this_property": ["HSE06 single point with band energies (54 atoms, 25 k-points, bands at 7 k-points): 29 s on 32 vCPUs (Intel Xeon).", "r²SCAN single point, 2 runs (54 atoms): 6 s (25 k-points) and 21 s (80 k-points) on 16 vCPUs.", "r²SCAN single point with band energies, 2 runs (54 atoms, 25 k-points): 11 s (bands at 23 k-points) and 18 s (bands at 55 k-points) on 16 vCPUs (Intel Xeon).", "r²SCAN+SOC single point with band energies (54 atoms, 25 k-points, with a search for the band edges over many further k-points): 27 s on 16 vCPUs (Intel Xeon).", "Together these used 38 vCPU-minutes.", "Of these, the runs added for a study of the band edges with spin–orbit coupling (methods run: r²SCAN, r²SCAN+SOC) used 22 vCPU-minutes.", "A calculation may also rest on runs that weren't added for it."]}}